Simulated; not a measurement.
{"formula": "Mo13O33", "space_group": "P1", "property": "band gap", "method": {"name": "HSE06, without phonons or spin–orbit coupling", "program": "dft", "known_error": "In our one test on a magnet of a 4d or 5d metal HSE06's gap was about 2 eV wider than the measured one, and in 44 magnetic insulators of 3d metals it missed by 0.7 eV on average."}, "notes": ["The least direct gap is taken within one spin.", "An atomic sphere holds only a third to three quarters of a 4d or 5d ion's spin.", "Coordinates of k are in the reciprocal axes of the conventional cell.", "The remaining notes are on the crystal's structure and ground state.", "The gap in r²SCAN+U may be too narrow, but a U on Mo or W can also open a gap in a crystal that is really a metal.", "r²SCAN+U can choose the wrong magnetic order, or give one to a crystal that really has none.", "With a U, an order of the d orbitals can distort a crystal far more than it really does."], "caution": "Some of these results are doubtful; see the notes after them.", "values": {"band_gap_eV": 0.59, "gap_type": "between opposite spins", "valence_top_at": "zone-boundary point k = (0.5, −0.5, 0)", "conduction_bottom_at": "zone-boundary point k = (0.5, −0.5, 0)", "least_direct_gap_eV": 0.64, "least_direct_gap_at": "zone-boundary point k = (0, 0.5, −0.5)", "sizes_of_the_largest_moments_within_atomic_spheres_μB": {"Mo": 1.21, "O": 0.12}}, "structure": {"cell": {"a": 7.609, "b": 12.477, "c": 15.775, "alpha": 84.64, "beta": 111.19, "gamma": 117.24}, "sites": [["Mo", "1a", 0, 0, 0], ["Mo", "1a", 0.049, 0.1555, 0.5811], ["Mo", "1a", 0.0777, 0.7705, 0.6694], ["Mo", "1a", 0.1035, 0.8972, 0.239], ["Mo", "1a", 0.1956, 0.6756, 0.9153], ["Mo", "1a", 0.2164, 0.4311, 0.8548], ["Mo", "1a", 0.23, 0.8201, 0.4887], ["Mo", "1a", 0.3141, 0.5885, 0.1566], ["Mo", "1a", 0.3166, 0.332, 0.0934], ["Mo", "1a", 0.3909, 0.0976, 0.76], ["Mo", "1a", 0.4196, 0.4919, 0.3953], ["Mo", "1a", 0.4383, 0.2461, 0.336], ["Mo", "1a", 0.4419, 0.4628, 0.6248], ["Mo", "1a", 0.5261, 0.0214, 0.0138], ["Mo", "1a", 0.5421, 0.1481, 0.5799], ["Mo", "1a", 0.5741, 0.7699, 0.6684], ["Mo", "1a", 0.6292, 0.9211, 0.2492], ["Mo", "1a", 0.6898, 0.6699, 0.9131], ["Mo", "1a", 0.7191, 0.432, 0.854], ["Mo", "1a", 0.7397, 0.8278, 0.494], ["Mo", "1a", 0.7893, 0.5686, 0.1516], ["Mo", "1a", 0.8395, 0.3496, 0.0969], ["Mo", "1a", 0.8887, 0.0964, 0.7578], ["Mo", "1a", 0.9155, 0.4893, 0.3951], ["Mo", "1a", 0.9391, 0.4615, 0.6248], ["Mo", "1a", 0.9432, 0.252, 0.3356], ["O", "1a", 0.0087, 0.4792, 0.8617], ["O", "1a", 0.0139, 0.2109, 0.4739], ["O", "1a", 0.0201, 0.5331, 0.1433], ["O", "1a", 0.0603, 0.9529, 0.1278], ["O", "1a", 0.0605, 0.6385, 0.4425], ["O", "1a", 0.0651, 0.2836, 0.8035], ["O", "1a", 0.1196, 0.7156, 0.7769], ["O", "1a", 0.1239, 0.3789, 0.104], ["O", "1a", 0.1244, 0.44, 0.3888], ["O", "1a", 0.128, 0.1188, 0.7206], ["O", "1a", 0.1658, 0.4954, 0.7247], ["O", "1a", 0.1738, 0.8585, 0.3732], ["O", "1a", 0.176, 0.181, 0.0507], ["O", "1a", 0.229, 0.9356, 0.709], ["O", "1a", 0.2308, 0.334, 0.6422], ["O", "1a", 0.2401, 0.2964, 0.3518], ["O", "1a", 0.2427, 0.62, 0.0345], ["O", "1a", 0.2624, 0.0012, 0.9966], ["O", "1a", 0.2794, 0.391, 0.9761], ["O", "1a", 0.2984, 0.0948, 0.3012], ["O", "1a", 0.3014, 0.7731, 0.6324], ["O", "1a", 0.3317, 0.1542, 0.6148], ["O", "1a", 0.3365, 0.8266, 0.9514], ["O", "1a", 0.3546, 0.5295, 0.2734], ["O", "1a", 0.3728, 0.9143, 0.2568], ["O", "1a", 0.3907, 0.3007, 0.2156], ["O", "1a", 0.3921, 0.6249, 0.8974], ["O", "1a", 0.3954, 0.5907, 0.6078], ["O", "1a", 0.3985, 0.9946, 0.5385], ["O", "1a", 0.4533, 0.069, 0.873], ["O", "1a", 0.455, 0.7395, 0.199], ["O", "1a", 0.467, 0.4277, 0.5251], ["O", "1a", 0.4967, 0.8064, 0.5262], ["O", "1a", 0.5047, 0.5389, 0.1447], ["O", "1a", 0.51, 0.4833, 0.861], ["O", "1a", 0.5131, 0.2107, 0.4737], ["O", "1a", 0.5631, 0.6394, 0.4454], ["O", "1a", 0.5644, 0.2848, 0.802], ["O", "1a", 0.575, 0.9677, 0.1305], ["O", "1a", 0.6129, 0.3886, 0.106], ["O", "1a", 0.6215, 0.7154, 0.776], ["O", "1a", 0.6247, 0.4429, 0.3882], ["O", "1a", 0.6256, 0.1155, 0.7224], ["O", "1a", 0.6698, 0.4979, 0.724], ["O", "1a", 0.6729, 0.1819, 0.0527], ["O", "1a", 0.6824, 0.863, 0.3807], ["O", "1a", 0.727, 0.3321, 0.6405], ["O", "1a", 0.7292, 0.9356, 0.7061], ["O", "1a", 0.7367, 0.0049, 0.9962], ["O", "1a", 0.7375, 0.2968, 0.3526], ["O", "1a", 0.7406, 0.6167, 0.0341], ["O", "1a", 0.7804, 0.3946, 0.9761], ["O", "1a", 0.7999, 0.7727, 0.6293], ["O", "1a", 0.8006, 0.0967, 0.3014], ["O", "1a", 0.8192, 0.1544, 0.6167], ["O", "1a", 0.8298, 0.8245, 0.9489], ["O", "1a", 0.8512, 0.5261, 0.2712], ["O", "1a", 0.8848, 0.9133, 0.257], ["O", "1a", 0.893, 0.3053, 0.2168], ["O", "1a", 0.8963, 0.6258, 0.8971], ["O", "1a", 0.8966, 0.9908, 0.5432], ["O", "1a", 0.8977, 0.5911, 0.6079], ["O", "1a", 0.948, 0.06, 0.8701], ["O", "1a", 0.9563, 0.7391, 0.1994], ["O", "1a", 0.9662, 0.4272, 0.5253], ["O", "1a", 0.9999, 0.8081, 0.5264]], "relaxed_in": "r²SCAN+U (U = 2.7 eV on Mo)", "starting_structure": "a calculated one from the Materials Project"}, "ground_state": {"method": "r²SCAN+U", "program": "dft", "energy_above_hull_meV_per_atom": 45, "band_gap_eV": 0.53, "magnetic_order": "ferrimagnetic", "kind_of_order_is_decided_in_this_method": false}, "notes_on_the_results": {"notes": ["The valence top is in the spin of the positive moments, and the conduction bottom in the other.", "The moments change markedly in HSE06: one on Mo is 0.56 μB and has turned over, against 0.80 μB in r²SCAN+U.", "HSE06 can hold up moments and open a false gap in a compound of a 4d or 5d metal that is really a metal, as many ruthenates and molybdates are.", "The remaining notes are on the crystal's structure and ground state.", "The crystal's relaxation began in space group P1 with 46 atoms in the primitive cell, and didn't keep that symmetry.", "The magnetic order is undecided, since the runs disagree on how the lowest states rank.", "A U works against bonds between atoms of Mo or W, and favours moments in their place. In this crystal, atoms of Mo or W have moments, and their polyhedra share edges or faces. Not all such neighbours really bond. But if these do, their moments, their couplings and the gap may be false, and a form with shorter bonds may be more stable. An oxide may also seem much more stable than it is: of 36 with such moments, the U lowered the energy above the hull in 28, and by over 100 meV per atom in 11."]}, "run_times": {"this_property": ["HSE06 single point with band energies, 2 runs (92 atoms, 4 k-points, bands at 3 k-points, spin-polarised): 4.5 to 5.8 h each on 32 vCPUs (AMD EPYC).", "PBEsol+U single point, 2 runs (92 atoms, 4 k-points, spin-polarised): 31 s each on 16 vCPUs (AMD EPYC).", "PBEsol+U search for the lowest filling of the orbitals (92 atoms, 4 k-points, spin-polarised, light settings): 28 s on one H100 GPU.", "Together these used 330 vCPU-hours and 28 s of an H100."]}}